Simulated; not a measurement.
{"formula": "Ga2TeS2", "space_group": "I4_1md", "property": "lattice thermal conductivity", "of": {"temperature_K": 600}, "method": {"name": "the phonons' Boltzmann equation with three-phonon, four-phonon and isotope scattering, and wave-like tunnelling between branches, on forces from r²SCAN+rVV10", "program": "The DFT code, phono3py 4.13 and FourPhonon 1.3, with our own scripts for the force constants", "known_error": "In our test of r²SCAN near 300 K on 44 crystals that are bonded in three dimensions, it lay typically 13% above single crystals' measured values and 50% above polycrystals', and one in ten was off by a factor of 2."}, "notes": ["The crystal is taken as perfectly ordered, and any mixing of its elements on one kind of site, as in a solid solution, would usually lower the conductivity, and greatly if their masses differ widely.", "The conductivity is a mean over directions, for the perfect lattice as it is at 0 K, whether or not that survives to this temperature.", "The force constants were fitted to the forces in 128 randomly displaced supercells, with Born charges found by perturbation theory with r²SCAN.", "The strongest bonds set the cubic forces' share, which says little of a loosely held atom.", "The carriers' medians are weighted by the heat that each mode carries, and that of the free path needn't be the product of the other two. These medians follow whichever modes still carry the heat, so more scattering can raise them.", "Branches are counted from the lowest at each wavevector.", "The phonons' mesh has 810 wavevectors, and a listed mode's share of the heat is that of all its equivalent wavevectors together. The modes nearest Γ also stand for the longer waves that the mesh misses, so their shares, and those of the lowest frequencies, depend on the mesh. The four-phonon rates are sampled at random, so the lifetime and share of a mode that is scattered mostly that way can be far off.", "Tunnelling between branches is in the conductivity, and is left out of the shares of the heat and of the medians.", "The grains' walls are taken to scatter every phonon. The values by axis within one grain have the bulk crystal's tunnelling.", "Wavevectors q are in the reciprocal axes of the conventional cell.", "The values leave out spin–orbit coupling.", "The remaining notes are on the crystal's structure and ground state.", "The gap in r²SCAN+rVV10 is typically 20 to 30% too narrow, by our tests.", "With spin–orbit coupling a gap in r²SCAN+rVV10 is usually too narrow, so it needn't be nearer the real one than the gap without."], "values": {"conductivity_W_per_m_K": 2.1, "conductivity_by_axis_W_per_m_K": {"a": 2.0, "b": 2.0, "c": 2.2}, "isotopically_pure_conductivity_W_per_m_K": 2.1, "conductivity_in_100_nm_grains_W_per_m_K": 1.2, "conductivity_by_axis_within_one_100_nm_grain_W_per_m_K": {"a": 1.2, "b": 1.2, "c": 1.2}, "frequency_below_which_heat_is_carried_in_100_nm_grains_cm-1": {"50%": 37, "90%": 150}, "percent_of_heat_by_the_lowest_three_branches_in_100_nm_grains": 63, "lattice_thermal_diffusivity_mm2_per_s": 1.3, "isochoric_heat_capacity_MJ_per_m3_K": 1.59, "heat_carriers": {"median_free_path_nm": 77, "median_speed_km_per_s": 2.0, "median_lifetime_ps": 29, "percent_of_heat_capacity_that_carries_half_the_heat": 0.31}, "frequency_below_which_heat_is_carried_cm-1": {"50%": 27, "90%": 91}, "percent_of_heat_by_frequency_cm-1": {"0 to 20": 27, "20 to 40": 45, "40 to 60": 9, "60 to 80": 7, "80 to 100": 2, "100 to 120": 1, "120 to 140": 1, "140 to 160": 3, "over 160": 5}, "percent_of_heat_by_branch": {"1": 20, "2": 35, "3": 23, "4": 1, "5": 5, "6": 2, "7 to 30": 13}, "modes_that_carry_the_most_heat": [{"branch": 3, "at": "q = (1/9, 0, 0)", "equivalent_wavevectors": 4, "frequency_cm-1": 21, "speed_km_per_s": 3.7, "lifetime_ps": 81, "percent_of_heat": 7.5}, {"branch": 2, "at": "q = (1/9, 0, 1/5)", "equivalent_wavevectors": 8, "frequency_cm-1": 20, "speed_km_per_s": 2.3, "lifetime_ps": 97, "percent_of_heat": 6.9}, {"branch": 2, "at": "q = (1/9, 1/9, 0)", "equivalent_wavevectors": 4, "frequency_cm-1": 18, "speed_km_per_s": 2.3, "lifetime_ps": 150, "percent_of_heat": 4.7}, {"branch": 3, "at": "q = (0, 0, 1/5)", "equivalent_wavevectors": 2, "frequency_cm-1": 25, "speed_km_per_s": 3.5, "lifetime_ps": 68, "percent_of_heat": 3.8}, {"branch": 2, "at": "q = (1/9, 0, 0)", "equivalent_wavevectors": 4, "frequency_cm-1": 13, "speed_km_per_s": 2.4, "lifetime_ps": 95, "percent_of_heat": 3.7}, {"branch": 3, "at": "q = (1/9, 0, 1/5)", "equivalent_wavevectors": 8, "frequency_cm-1": 30, "speed_km_per_s": 3.0, "lifetime_ps": 28, "percent_of_heat": 3.7}, {"branch": 2, "at": "q = (1/9, 1/9, 1/5)", "equivalent_wavevectors": 8, "frequency_cm-1": 23, "speed_km_per_s": 2.1, "lifetime_ps": 64, "percent_of_heat": 3.5}, {"branch": 1, "at": "q = (1/9, 1/9, 1/5)", "equivalent_wavevectors": 8, "frequency_cm-1": 22, "speed_km_per_s": 2.1, "lifetime_ps": 51, "percent_of_heat": 2.7}], "heat_capacity_weighted_anharmonic_linewidth_percent_of_frequency": 2.7, "cubic_forces_at_classical_thermal_displacements_percent_of_harmonic": 25, "four_phonon_percent_of_heat_carrying_phonons_scattering": 17, "tunnelling_percent_of_conductivity": 5}, "structure": {"cell": {"a": 7.079, "c": 10.117}, "sites": [["Ga", "8b", 0, 0.2222, 0], ["Te", "4a", 0, 0, 0.5883], ["S", "8b", 0, 0.2579, 0.2248]], "relaxed_in": "r²SCAN+rVV10", "starting_structure": "a calculated one from the Materials Project"}, "ground_state": {"method": "r²SCAN+rVV10", "program": "dft", "energy_above_hull_meV_per_atom": 0, "magnetic_order": "none"}, "notes_on_the_results": {"notes": ["The conductivity would be 23% higher without four-phonon scattering, and unchanged in the relaxation-time approximation.", "Our own correction for the longest sound waves, which phono3py's mesh samples poorly, gives 17% of the conductivity.", "Tunnelling isn't calculated again for the mean values without four-phonon scattering, with one isotope of each element and in grains, but is held at 0.11 W/(m K).", "By the fitted force constants, the lowest optical mode at Γ is 55 cm⁻¹, moving the atoms mostly perpendicular to c, with 85% of its kinetic energy on Te and 11% on Ga; and the lowest mode of the waves that double the cell, at q = (1/2, 0, 1/2), is 37 cm⁻¹, moving the atoms mostly perpendicular to c, with 54% of its kinetic energy on Te, 32% on Ga and 14% on S. Under 40 cm⁻¹ the fit can be off by tens of cm⁻¹, and can hide a weak instability.", "A separate calculation of its harmonic spectrum, by frozen waves, found no imaginary mode at its own wavevectors."]}, "run_times": {"this_property": ["Drawing of randomly displaced supercells: 1 s on 4 vCPUs (AMD EPYC).", "r²SCAN+rVV10 single point, 132 runs: from 7 s (40 atoms, 2×2×2 k-mesh) to 26 s (30 atoms, 32 k-points) on 16 vCPUs (AMD EPYC), summing to 30 min.", "r²SCAN DFPT permittivity and Born charges with their ground state (10 atoms, 75 k-points, further k-points of its own for the field's response): 14 s on 16 vCPUs (AMD EPYC).", "phono3py and FourPhonon, phonon Boltzmann transport with three-phonon scattering and randomly sampled four-phonon processes, after a fit of force constants to given forces (10 atoms, 810 three-phonon q-points): 3.3 min on 16 vCPUs (AMD EPYC).", "Together these used 8.8 vCPU-hours."]}}